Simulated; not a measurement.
{"reaction": "GaH2(SH) → GaH2 + SH", "what": "Loss of SH from dihydrido(sulfanyl)gallium as a radical, in the gas", "ligands": {"SH": "sulfanyl"}, "about": "Each species is calculated as one uncharged molecule in vacuum, in its lowest form found, whatever its form in a real solid, liquid or vapour. Molecules are chosen to fill series, and some have never been made.", "series": ["Loss of SH from MH2(SH) as a radical, in the gas", "Loss of X from GaH2X as a radical, in the gas", "Loss of SH from Ga(SH)Z2 as a radical, in the gas"], "method": {"program": "Our DFT code, in Gaussian basis sets, with all electrons and scalar relativity (X2C).", "structures": "Shapes, conformers and spins were searched with the learned potential OrbMol-v2. The lowest few of each spin were then relaxed in PBE0-D3(BJ), which also gave the harmonic vibrations. That used x2c-TZVPPall on C and H, and the energies' basis on other atoms.", "energies": "Single points on those structures, each with a search for lower electronic states, in x2c-TZVPPall (quadruple zeta from K on) with added diffuse functions, and with no counterpoise correction. Open shells are unrestricted, and so is a singlet where that lowers it. Each species has the spin that is lowest in ωB97M-V, which is the main method. ωB97M(2) is a double hybrid.", "CCSD(T)": "On restricted Hartree–Fock orbitals, in x2c-TZVPPall, plus MP2's change on going to x2c-QZVPPall with added diffuse functions. Hf to Hg instead have cc-pwCVTZ-PP and cc-pwCVQZ-PP, with core potentials. The valence is correlated, with any shells just under it, and the rest is frozen. It isn't extrapolated to a complete basis.", "ωB97M-V in PySCF": "A repeat in a second code, PySCF, on the same structures, in def2-TZVPPD, which has core potentials beyond Kr and otherwise no relativity.", "thermal_terms": "An ideal gas at 1 bar, of rigid rotors with PBE0-D3(BJ)'s unscaled harmonic vibrations. The entropy of modes under about 100 cm⁻¹ is damped by Grimme's formula. Only one conformer counts, so entropies and free energies of floppy molecules are rough. All the methods share these terms, and the spin–orbit shift.", "charges_and_bond_orders": "Intrinsic charges and spin populations come from our DFT code's own form of intrinsic atomic orbitals, and bond orders are Wiberg–Mayer indices in similar orbitals.", "spin_orbit_coupling": "Only degenerate radicals' first-order lowering is counted, from their PBE0 orbitals, or for a free atom from our DFT code's built-in PBE atom."}, "check_against_measurements": "This reaction counts as unchecked, as the check had too few cases like it. On 36 measured main-group bond enthalpies (nearly all to H, halogens or alkyls, and none of them to Ga or In), ωB97M-V is off by a mean of 10 kJ/mol (3.1%), and passes the marks that were set beforehand.", "check_of_the_search": "Of 139 random reactions that were searched again, with 2.5 times the effort and other random starts, 0 of 263 species and 2 of 32 saddles came out over 4 kJ/mol lower. The largest fall in a barrier was 41 kJ/mol (13%). The reaction enthalpies moved by a mean of 0.1 kJ/mol (0.04%). That leaves out 1 whose repeat hadn't ended.", "products_less_reactants": {"enthalpy_at_298_K_kJ_per_mol": {"ωB97M-V": 367.5, "PBE0-D3(BJ)": 365.3, "r²SCAN-D4": 363.6, "ωB97M(2)": 372.6, "CCSD(T)": 370.2, "ωB97M-V in PySCF": 371.0}, "agreement": "The 6 values agree on its sign. They span 9 kJ/mol, or 2% of ωB97M-V's.", "its_parts_kJ_per_mol": {"ωB97M-V electronic energy": 381.1, "spin–orbit shift": -2.3, "PBE0-D3(BJ) zero-point energy": -17.6, "heating to 298 K": 6.3}, "PBE0-D3(BJ)_entropy_at_298_K_J_per_mol_K": 143, "ωB97M-V_Gibbs_energy_at_1_bar_kJ_per_mol": {"298 K": 325, "500 K": 296, "700 K": 268}, "D3(BJ)_dispersion's_part_of_PBE0's_value_kJ_per_mol": 4.0}, "the_broken_bond_in_PBE0-D3(BJ)": {"ligand": "SH", "distances_Å": {"Ga–S": 2.19}, "bond_order": 1.18, "relaxed_force_constant_N_per_m": 215, "ligand's_intrinsic_charge_e": -0.2, "ligand's_Bader_charge_e": -0.47, "electronic_energy_to_part_the_unrelaxed_fragments_kJ_per_mol": 380, "their_relaxation_afterwards_kJ_per_mol": {"the rest": -3, "the ligand": 0}}, "ceilings_on_the_rate": {"method": "A rough ceiling, as no path was searched: the equilibrium constant, times the rate at which the two products would rejoin if every collision of hard spheres 5 Å across did so, and at most kT/h. A barrier to rejoining, a change of spin or the need to line up makes the real rate lower, perhaps by powers of ten. It's the forward rate alone, in the high-pressure limit, so a small molecule at a reactor's pressure can be far slower, and a surface far faster. The rates aren't checked against measurements, and an error of 10 kJ/mol changes one 8-fold at 300 °C. The methods share their entropies, whose error can be tenfold too, and isn't in the spread.", "200 °C": {"log10_of_the_rate_per_s": {"ωB97M-V": -23.2, "PBE0-D3(BJ)": -23.0, "r²SCAN-D4": -22.8, "ωB97M(2)": -23.8, "CCSD(T)": -23.5}, "spread_across_methods_in_powers_of_ten": 1.0, "in_ωB97M-V": {"set_by": "the products' parting", "ΔH_kJ_per_mol": 368, "log10_of_the_prefactor_of_exp(−ΔH/RT)_per_s": 17.4}}, "300 °C": {"log10_of_the_rate_per_s": {"ωB97M-V": -16.2, "PBE0-D3(BJ)": -16.0, "r²SCAN-D4": -15.8, "ωB97M(2)": -16.6, "CCSD(T)": -16.4}, "spread_across_methods_in_powers_of_ten": 0.8, "in_ωB97M-V": {"set_by": "the products' parting", "ΔH_kJ_per_mol": 367, "log10_of_the_prefactor_of_exp(−ΔH/RT)_per_s": 17.3}}, "400 °C": {"log10_of_the_rate_per_s": {"ωB97M-V": -11.2, "PBE0-D3(BJ)": -11.1, "r²SCAN-D4": -10.9, "ωB97M(2)": -11.6, "CCSD(T)": -11.4}, "spread_across_methods_in_powers_of_ten": 0.7, "in_ωB97M-V": {"set_by": "the products' parting", "ΔH_kJ_per_mol": 367, "log10_of_the_prefactor_of_exp(−ΔH/RT)_per_s": 17.2}}}, "species": [{"species": "GaH2(SH)", "name": "dihydrido(sulfanyl)gallium", "formula": "H3GaS", "spin": "singlet", "starts_relaxed": {"by the learned potential": 24, "by DFT, until clearly higher": 3}, "in_PBE0-D3(BJ)": {"bonds_to_the_centre": [{"ligand": "H", "count": 2, "distances_Å": {"Ga–H": 1.544}, "bond_order": 0.93, "relaxed_force_constant_N_per_m": 236, "ligand's_intrinsic_charge_e": -0.15}, {"ligand": "SH", "count": 1, "distances_Å": {"Ga–S": 2.19}, "bond_order": 1.18, "relaxed_force_constant_N_per_m": 215, "ligand's_intrinsic_charge_e": -0.2}], "angles_degrees": {"H–Ga–H": [127], "H–Ga–S": [115, 118]}, "centre's_charge_e": {"intrinsic": 0.49, "Bader": 1.2}, "dipole_moment_D": 1.17, "highest_filled_level_eV": -7.73, "orbital_gap_eV": 6.21, "zero_point_energy_kJ_per_mol": 60.1, "entropy_at_298_K_J_per_mol_K": 278, "strongest_harmonic_infrared_bands_[cm⁻¹,km/mol]": [[404, 50], [601, 66], [742, 126], [2015, 100], [2029, 173]], "atoms_Å": "Ga 0.000 0.000 0.000; H -1.072 -0.132 -1.103; H -0.167 0.661 1.385; S 1.988 -0.830 -0.396; H 1.688 -1.274 -1.626"}}, {"species": "GaH2", "name": "gallium dihydride", "formula": "H2Ga", "spin": "doublet", "⟨S²⟩_in_ωB97M-V": 0.752, "starts_relaxed": {"by the learned potential": 8, "by DFT, until clearly higher": 3}, "in_PBE0-D3(BJ)": {"bonds_to_the_centre": [{"ligand": "H", "count": 2, "distances_Å": {"Ga–H": 1.58}, "bond_order": 0.95, "relaxed_force_constant_N_per_m": 196, "ligand's_intrinsic_charge_e": -0.14}], "angles_degrees": {"H–Ga–H": [121]}, "centre's_charge_e": {"intrinsic": 0.29, "Bader": 0.75}, "centre's_intrinsic_spin_population": 0.84, "dipole_moment_D": 0.19, "highest_filled_level_eV": -5.59, "orbital_gap_eV": 3.2, "zero_point_energy_kJ_per_mol": 26.4, "entropy_at_298_K_J_per_mol_K": 225, "strongest_harmonic_infrared_bands_[cm⁻¹,km/mol]": [[737, 116], [1803, 93], [1872, 370]], "atoms_Å": "Ga 0.000 0.000 0.000; H -1.482 -0.367 0.408; H 0.833 -0.936 -0.963"}}, {"species": "SH", "name": "sulfanyl radical", "formula": "HS", "smiles": "[SH]", "spin": "doublet", "⟨S²⟩_in_ωB97M-V": 0.753}], "run_times": ["search over shapes, conformers and spins, with the learned potential OrbMol-v2, 3 runs (2 to 5 atoms): 11 to 20 s each on 4 vCPUs (AMD EPYC).", "PBE0-D3(BJ) relaxations and vibrations, in our DFT code, 3 runs (2 to 5 atoms): 5 to 107 s each on 4 vCPUs (AMD EPYC).", "single points in four functionals, with PBE0's charges and bond orders, in our DFT code, 3 runs (2 to 5 atoms): 8 to 31 s each on 4 vCPUs (AMD EPYC).", "CCSD(T) in a triple-zeta basis, and MP2 in a quadruple-zeta one, in our DFT code, 3 runs (2 to 5 atoms): 4 to 12 s each on 4 vCPUs (AMD EPYC).", "PBE0-D3(BJ) single points of the two unrelaxed fragments, in our DFT code (3 atoms): 8 s on 4 vCPUs (AMD EPYC)."]}